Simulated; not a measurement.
{"film": "amorphous Ga–Zn oxide (Ga:Zn = 1:2)", "defect": "one H in an oxygen vacancy", "method": "Plane-wave PAW DFT in VASP 6.6.1, with the potentials In_d, Ga_d_GW, Zn, O and H, at 450 eV, in a periodic amorphous cell of about 72 metal atoms, made self-consistent at the one k-point (¼, ¼, ¼). Each run begins with a rough one in PBEsol, which in a charged cell gives a BRMIX warning, as it starts from neutral atoms. Every run is a single point at a structure that r²SCAN relaxed in our DFT code, in a cell that a learned potential had quenched. A defect's structure is a minimum from a search about one site. It needn't be the lowest there, nor its charge the stable one. The cell has one defect for about 100 O, and a uniform background cancels any charge. Its O are matched to the perfect film's by the least movement, which also names any vacant site, and a distance from the defect is from the nearest of that site and its H. r²SCAN and LAK are meta-GGAs, and HSE06 is a screened hybrid. A hyperfine coupling, as ESR or ENDOR sees it, is between the cell's one unpaired electron and a nucleus, with the atoms at rest, scalar relativity and no spin–orbit coupling. It has an isotropic (Fermi contact) part and a dipolar one, and its principal values include both. The core's polarisation is included for O, and left out for the metals. The nuclear g-factors are 5.586 for ¹H, −0.758 for ¹⁷O, 1.231 for ¹¹⁵In, 1.344 for ⁶⁹Ga and 0.350 for ⁶⁷Zn, from PySCF's table. An atom's spin is that within its own sphere, so the atoms' spins add up to less than one, and H's small sphere holds only about 37% of a neutral H atom's. The spread is the share of the atoms over which the spin lies, by the participation ratio of their spins' sizes. The pattern's standard deviation is that in field of all the ESR lines together, resolved splittings included, from the couplings of all the cell's In, Ga and H, taken as those isotopes, over all directions, at a g of 2 and in a much greater field. It isn't one line's width, and where one nucleus gives most of it, ESR may see separate lines. In, Ga and Zn count as bonded to O within 2.65, 2.35 and 2.5 Å, and to H within 2.45, 2.2 and 2.25, and H to O within 1.3.", "film's_making": "The film is modelled by 7 cubic, periodic and stoichiometric cells of 156 atoms, with no surface and no hydrogen of their own. A learned potential cooled each from a melt, at 30 K/ps from 1,900 to 700 K, at no pressure. Most compositions were cooled more slowly, but those like this one then tend to crystallise. 1 more of this film's cells was dropped for beginning to crystallise. r²SCAN relaxed the cells to zero pressure, though a cube keeps a shear stress of about 1 GPa, and aged them: it put a vacancy (neutral, and +2) or a proton at each O, or a hydride beside each metal atom, relaxed, undid that and relaxed again, and kept any form that was over 0.04 eV lower with no O–O or metal–metal bond. A wider search can still find lower ones. A sputtered or ALD film isn't made so, and its structure may differ.", "known_errors": "Such a form is almost never the stable one, and many sites have none. Of about 2,100, 99% lay over the mean of the two neighbouring charges in HSE06, and a neutral H atom by 1.7 to 3.2 eV. In eight small radicals in r²SCAN, each element's largest principal values were on average within 3% of those of PySCF with all electrons. In another, whose spin lies in a p orbital of O, r²SCAN's isotropic part there was 50% too large, and HSE06's 4%. At a Zn with spin in its d shell, the core's term that is left out can exceed the isotropic coupling. In six defects' cells in r²SCAN, four k-points moved the largest isotropic coupling by at most 3%, though in three the gap closed, so a larger cell, which wasn't tried, might not hold the electron so. LAK's and HSE06's values are at r²SCAN's structure, and would differ at their own. No second code has repeated a film.", "lab_check": "Against the largest principal values at ten nuclei, of interstitial Zn in ZnSe, H in CaF₂, muonium in MgO and the radicals ZnH, GaO and InO, HSE06's median miss was 5%, with eight within 30%, which passes our bars of 15% and three quarters. r²SCAN's was 5%, and LAK's 6%. But the only Ga and In among them, in GaO and InO, were 46 and 68% too small in HSE06, 30 and 44% in r²SCAN, and 10 and 12% in LAK. We found no measured coupling of a vacancy, or in a film.", "series": "Hyperfine couplings: single H atoms in oxygen vacancies in amorphous Ga–Zn oxide (Ga:Zn = 1:2)", "cell": {"name": "cell 5, site 138", "atoms_with_no_defect": "Ga24 Zn48 O84", "side_Å": 12.67, "film's_density_g/cm³": 5.14}, "charge": "0", "hydrogen_is": "H on metal", "metals_about_the_vacant_site_in_the_perfect_film": "GaZn3", "atoms_within_4_Å_of_the_defect_or_described_below,_by_their_numbers_in_this_cell,_xyz_in_Å": "the vacant site: 0.08 -0.23 0.36; H 155: 0.00 0.00 0.00; Ga 2: -1.55 0.39 -0.52; Zn 27: 1.84 0.13 -0.59; Zn 66: 0.25 -2.32 1.74; Zn 30: 0.19 1.84 1.79; O 122: -1.35 2.11 0.69; O 112: -1.62 -1.32 -1.64; Zn 41: -1.55 -2.50 -0.12; O 75: 1.96 2.03 -0.28; O 101: 0.06 0.38 3.13; O 150: 1.64 -0.96 -2.12; O 141: -1.91 1.54 -1.92; O 74: -3.08 0.11 0.53; Zn 36: -0.12 -1.64 -2.82; O 145: 3.40 -0.62 0.34; O 115: 1.87 -2.04 2.62; O 105: 0.73 1.79 -2.82; O 130: -1.38 -2.33 2.67; Zn 48: -1.71 -0.66 3.60; Ga 14: 1.33 3.10 -1.73; Zn 68: -2.81 1.72 1.89; Zn 28: -1.66 3.37 -0.82; Zn 45: 1.68 -0.46 3.88; Ga 0: 3.55 -1.37 1.97; Zn 56: -0.97 1.36 -3.63", "electrons": "one more than O²⁻, OH⁻, H⁻ and H₂ need", "energy_over_the_mean_of_the_two_neighbouring_charges'_forms_in_HSE06_in_dft,_which_is_positive_if_this_form_is_never_the_stable_one_eV": 1.29, "spin's_spread": {"r²SCAN": 0.041, "LAK": 0.042, "HSE06": 0.036}, "atom_with_the_most_spin_in_its_sphere": {"r²SCAN": "Zn 66", "LAK": "Zn 66", "HSE06": "Zn 41"}, "nuclei,_which_are_any_H_and_the_atoms_with_the_most_spin_or_contact_density": [{"nucleus": "¹H of atom 155", "neighbours_(and_how_many_O_each_metal_has)": "Ga at 1.68 Å (4 O), Zn at 1.93 Å (3 O); nearest O at 2.60 and 2.66 Å", "spin_in_s,_p_and_d": {"r²SCAN": "0.012 0.000 0.000", "LAK": "0.011 0.000 0.000", "HSE06": "0.010 0.000 0.000"}, "isotropic_coupling_MHz": {"r²SCAN": 46.5, "LAK": 45.4, "HSE06": 40.1}, "principal_values_MHz": {"r²SCAN": [43.3, 44.7, 51.5], "LAK": [42.2, 43.7, 50.4], "HSE06": [36.5, 38.0, 45.8]}}, {"nucleus": "⁶⁷Zn of atom 66", "neighbours": "O at 1.87 and 1.88 Å; nearest metal Zn at 2.59 Å", "from_the_defect_Å": 2.51, "in_the_perfect_film": "O at 1.88, 1.94, 1.96 and 2.26 Å; nearest metal Zn at 2.85 Å", "moved_from_there_Å": 0.8, "spin_in_s,_p_and_d": {"r²SCAN": "0.069 0.062 0.015", "LAK": "0.071 0.064 0.012", "HSE06": "0.072 0.062 0.015"}, "isotropic_coupling_MHz": {"r²SCAN": 312, "LAK": 307, "HSE06": 318}, "principal_values_MHz": {"r²SCAN": [299, 306, 332], "LAK": [294, 300, 327], "HSE06": [304, 310, 339]}}, {"nucleus": "⁶⁷Zn of atom 41", "neighbours": "O at 1.90 and 1.93 Å; nearest metal Zn at 2.59 Å", "from_the_defect_Å": 2.83, "in_the_perfect_film": "O at 1.88, 1.98, 1.98 and 2.04 Å; nearest metal Zn at 2.75 Å", "moved_from_there_Å": 1.6, "spin_in_s,_p_and_d": {"r²SCAN": "0.078 0.057 0.008", "LAK": "0.080 0.060 0.006", "HSE06": "0.085 0.059 0.007"}, "isotropic_coupling_MHz": {"r²SCAN": 361, "LAK": 351, "HSE06": 379}, "principal_values_MHz": {"r²SCAN": [349, 354, 380], "LAK": [339, 343, 371], "HSE06": [367, 371, 400]}}, {"nucleus": "¹⁷O of atom 130", "neighbours_(and_how_many_O_each_metal_has)": "Zn at 1.88 Å (2 O), Zn at 1.89 Å (4 O), Zn at 1.93 Å (4 O)", "from_the_defect_Å": 3.45, "in_the_perfect_film": "Zn at 1.86 Å (4 O), Zn at 1.88 Å (4 O), Zn at 1.91 Å (4 O)", "moved_from_there_Å": 0.12, "spin_in_s,_p_and_d": {"r²SCAN": "0.012 0.111 0.000", "LAK": "0.012 0.113 0.000", "HSE06": "0.013 0.107 0.000"}, "isotropic_coupling_MHz": {"r²SCAN": -108, "LAK": -111, "HSE06": -108}, "principal_values_MHz": {"r²SCAN": [-87, -87, -151], "LAK": [-91, -91, -150], "HSE06": [-86, -87, -150]}}, {"nucleus": "¹⁷O of atom 112", "neighbours_(and_how_many_O_each_metal_has)": "Zn at 1.93 Å (2 O), Zn at 1.94 Å (4 O), Ga at 2.04 Å (4 O), Zn at 2.14 Å (4 O)", "from_the_defect_Å": 2.66, "in_the_perfect_film": "Zn at 1.89 Å (4 O), Zn at 1.98 Å (4 O), Ga at 2.06 Å (5 O), Zn at 2.09 Å (4 O)", "moved_from_there_Å": 0.22, "spin_in_s,_p_and_d": {"r²SCAN": "0.003 0.044 0.000", "LAK": "0.003 0.046 0.000", "HSE06": "0.003 0.041 0.000"}, "isotropic_coupling_MHz": {"r²SCAN": -23.7, "LAK": -25.4, "HSE06": -23.1}, "principal_values_MHz": {"r²SCAN": [-14.9, -15.2, -41.2], "LAK": [-16.8, -17.1, -42.2], "HSE06": [-14.5, -14.9, -40.1]}}, {"nucleus": "⁶⁷Zn of atom 48", "neighbours": "O at 1.93, 2.00, 2.06 and 2.11 Å; nearest metal Zn at 2.70 Å", "from_the_defect_Å": 3.72, "in_the_perfect_film": "O at 1.91, 1.97, 2.00 and 2.26 Å; nearest metal Zn at 2.79 Å", "moved_from_there_Å": 0.2, "spin_in_s,_p_and_d": {"r²SCAN": "0.003 0.003 0.003", "LAK": "0.002 0.003 0.003", "HSE06": "0.002 0.003 0.002"}, "isotropic_coupling_MHz": {"r²SCAN": 11.9, "LAK": 10.4, "HSE06": 10.5}, "principal_values_MHz": {"r²SCAN": [10.6, 11.1, 13.9], "LAK": [9.2, 9.6, 12.5], "HSE06": [9.5, 9.8, 12.2]}}, {"nucleus": "⁶⁹Ga of atom 2", "neighbours": "O at 1.85, 1.89, 2.04 and 2.12 Å; H at 1.68 Å; nearest metal Zn at 2.92 Å", "from_the_defect_Å": 1.68, "in_the_perfect_film": "O at 1.87, 1.87, 1.90, 2.06 and 2.15 Å; nearest metal Zn at 2.86 Å", "moved_from_there_Å": 0.16, "spin_in_s,_p_and_d": {"r²SCAN": "0.002 0.004 0.002", "LAK": "0.002 0.004 0.001", "HSE06": "0.002 0.004 0.001"}, "isotropic_coupling_MHz": {"r²SCAN": 40.3, "LAK": 39.7, "HSE06": 38.1}, "principal_values_MHz": {"r²SCAN": [36.5, 36.8, 47.6], "LAK": [35.8, 36.0, 47.1], "HSE06": [34.4, 34.9, 45.0]}}], "ESR_pattern's_standard_deviation_mT": {"whole": {"r²SCAN": 1.8, "LAK": 1.8, "HSE06": 1.7}, "without_the_nucleus_that_adds_most": {"r²SCAN": 0.9, "LAK": 0.9, "HSE06": 0.8}}, "run_times": ["r²SCAN single point with spin, and hyperfine couplings, in VASP (156 atoms): 1,085 s on 16 vCPUs (Intel Xeon).", "LAK single point with spin, and hyperfine couplings, in VASP (156 atoms): 1,329 s on 16 vCPUs (AMD EPYC).", "HSE06 single point with spin, and hyperfine couplings, in VASP (156 atoms): 4,297 s on 32 vCPUs (AMD EPYC)."]}